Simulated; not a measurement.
{"film": "borosilicate glass with four B to 15 Si", "guest": "Cr", "charge": "+1", "method": "Plane-wave PAW DFT in our DFT code, at Γ, in fixed periodic cells with one added atom of the guest. Many starts were proposed by a learned potential, and r²SCAN found every structure here, with a cutoff of 330 eV, coarse grids and a held total spin. Energies are single points at those structures, with a free spin and the program's search for lower electronic states, in r²SCAN, r²SCAN+rVV10 and PBEsol at 570 eV, and in HSE06 and DD-PBE0 at 510 eV. (The cutoffs are smooth, and the program's warnings quote their upper ends, 10% higher.) Another method may prefer another site, spin or path than r²SCAN's. DD-PBE0 is PBE0 with 1/ε∞ of exact exchange, here 0.47. A full shell with a wide gap was tested for a magnetic state only in r²SCAN. There is no spin–orbit coupling, and no thermal or zero-point term. A cell's highest filled and lowest empty Kohn–Sham levels are given where they lie at the guest, shifted for its images, which can put them outside the gap.", "cells": "The film is modelled by 5 periodic cells, with no surface, which were chosen from 12 for a low energy and a wide gap. Each was built from chosen groups, with no dangling bond, by Wooten, Winer and Weaire's bond switching on our own rough springs, at a chosen 2.12 g/cm³, so its chemistry is assumed, and a deposited film has more defects. The learned potential PET-MAD-S 1.6 then relaxed each, with or without a brief anneal, and kept whichever of 40 or more local disturbances lowered it, and r²SCAN+rVV10 relaxed it to zero stress. This record uses 2 of them.", "check_against_measurements": "This film and charge haven't been checked. In the method's main check, which it missed, singly charged ions' barriers in SiO₂ and As₂Se₃ were about a quarter too low. Six looser comparisons were from 56% too low to 31% too high, and four disputed or doubtful measurements were missed by factors of 2 to 9.", "known_errors": "Cells' barriers scatter by a median 21% of their mean. A missed chain leaves a barrier too high, and a missed site too low. Searched twice as hard from another seed, 11 barriers under 2.8 eV moved by a mean of 7% (37% at worst). Higher ones are usually too high: 11 moved by a mean of 12% (39% at worst), mostly downwards. The RPA, at r²SCAN's structures, differed from 113 full shells' barriers by a mean of 4%, and VASP's r²SCAN from 14 barriers by 1%. In cells four times as large, 9 barriers at charge +1 moved by a mean of 1.4%, and 3 other saddles weren't found again. Real films have rarer and deeper traps, and other defects, than a few small cells do.", "film_alone": {"atoms_in_a_cell": {"Si": 30, "B": 8, "O": 72}, "density_g_per_cm3": 2.11, "r²SCAN_permittivity_at_Γ_as_a_median_of_three_cells": {"static": 3.62, "optical": 2.11}, "gap_at_Γ_eV": {"r²SCAN": 6.36, "r²SCAN+rVV10": 6.22, "PBEsol": 5.68, "HSE06": 7.48, "DD-PBE0": 10.54}}, "definitions": "A cell's barrier is the highest top on the lowest chain of hops found that takes the guest from its lowest site to a site at least 10 Å away, and counts from the lowest site. The search, in r²SCAN, pulled the guest from the low sites in many directions, ran elastic bands between some of them, converged the saddles that mattered, and relaxed to both sides of each. The other methods were run only at the first site and r²SCAN's one or two highest tops, so they can miss their own highest. It's that atom's own barrier, with no field and no other defect. The charge is the whole cell's, and the barrier has no correction for its images. The film's strain energy is that of its atoms as they stand, with the guest taken away, over the untouched film. Its lasting change compares the last site with the first, each emptied and relaxed. Two of the film's atoms count as bonded up to 0.33 Å over their covalent radii's sum, unless both are Si, Ge, B or P and they share two or more N, O or C neighbours. A bond is listed as broken or made only if their distance also changes by over 0.5 Å, and a metal's contacts with metals, Si or Ge aren't listed.", "this_charge's_mean_energy_over_the_stablest_at_mid-gap_eV": {"r²SCAN": 0.0, "HSE06": 0.0}, "mean_barrier_eV": {"r²SCAN": 0.74, "r²SCAN+rVV10": 0.75, "PBEsol": 0.75, "HSE06": 0.68, "DD-PBE0": 0.64}, "methods_spread_percent_of_r²SCAN's": 15, "methods_agree_on_the_cells'_order": true, "rates": {"about": "log₁₀ of the rate a second of such a move, from each method's mean barrier, with an assumed prefactor of 10¹³ a second, no field, and the film and the charge unchanged. An error of 0.2 eV is 1.5 powers of ten at 400 °C.", "100 °C": {"r²SCAN": 3.0, "r²SCAN+rVV10": 2.9, "PBEsol": 2.9, "HSE06": 3.8, "DD-PBE0": 4.4, "r²SCAN's_slowest_and_fastest_cells": [2.9, 3.1]}, "400 °C": {"r²SCAN": 7.5, "r²SCAN+rVV10": 7.4, "PBEsol": 7.4, "HSE06": 7.9, "DD-PBE0": 8.2, "r²SCAN's_slowest_and_fastest_cells": [7.4, 7.5]}}, "by_cell": {"cell 1": {"search": "124 pulls and 9 bands met 56 sites and 15 converged saddles, in 5,413 force calls, of which the last 4,129 gained little or nothing.", "barrier_eV": {"r²SCAN": 0.75, "r²SCAN+rVV10": 0.77, "PBEsol": 0.75, "HSE06": 0.63, "DD-PBE0": 0.6}, "r²SCAN": {"lowest_site": {"film's_bonds_changed": "none", "neighbours_Å": "O 2.02, O 2.05, O 2.64", "guest's_Bader_charge_e": 0.9, "cell's_moment_μB": 5.0, "guest's_Hirshfeld_moment_μB": 4.6, "highest_filled_level": {"over_the_film's_valence_edge_eV": 2.12, "share_on_the_guest": 0.83}, "film's_strain_energy_eV": 0.53, "atoms_within_3.6_Å_of_the_guest_xyz": "O -0.70 1.76 -0.72; O 0.92 -1.60 0.89; O 1.43 0.61 2.13; B -1.92 2.16 -0.13; Si 1.80 -0.98 2.15; B 0.83 -2.94 0.41; O -2.01 2.08 1.22; Si -0.04 2.55 -2.05; O -0.40 -3.33 0.03; O 1.54 2.23 -2.08; O 3.03 0.11 -1.69"}, "highest_top": {"distance_from_the_lowest_site_Å": 7.6, "film's_bonds_changed_since_then": "none", "neighbours_Å": "O 2.18, O 2.22", "guest's_Bader_charge_e": 0.92, "cell's_moment_μB": 5.0, "guest's_Hirshfeld_moment_μB": 4.68, "highest_filled_level": {"over_the_film's_valence_edge_eV": 2.31, "share_on_the_guest": 0.9}, "lowest_empty_level": {"over_the_film's_valence_edge_eV": 3.84, "share_on_the_guest": 0.59}, "film's_strain_energy_eV": 0.43, "atoms_within_3.6_Å_of_the_guest_xyz": "O -1.73 0.61 1.19; O 0.95 -1.82 0.85; Si -1.05 0.54 2.71; O -0.32 -0.88 2.88; Si 1.47 -2.75 -0.41; O 2.38 2.07 0.45; Si 0.21 -2.26 2.28; O 0.13 1.62 2.81; O 2.34 -1.80 -1.37; O 0.11 -3.16 -1.13; Si -2.98 1.48 0.54; O -3.33 0.84 -0.91"}, "hops": [{"top_eV": 0.59, "top_is": "the highest point of a pull or a band, as no saddle converged", "neighbours_at_the_top_Å": "O 2.17, O 2.52", "next_site_eV": 0.29, "neighbours_there_Å": "O 2.13, O 2.14, O 2.51", "guest_moves_Å": 4.1, "film's_largest_move_Å": 0.2, "lesser_sites_passed": 1}, {"top_eV": 0.6, "neighbours_at_the_top_Å": "O 2.24", "next_site_eV": 0.37, "neighbours_there_Å": "O 2.25, O 2.41, O 2.48", "guest_moves_Å": 2.8, "film's_largest_move_Å": 0.4, "lesser_sites_passed": 1}, {"top_eV": 0.57, "neighbours_at_the_top_Å": "O 2.50, O 2.57, O 2.58, O 2.63", "next_site_eV": 0.21, "neighbours_there_Å": "O 2.10, O 2.10", "guest_moves_Å": 2.6, "film's_largest_move_Å": 0.4}, {"top_eV": 0.75, "neighbours_at_the_top_Å": "O 2.18, O 2.22", "next_site_eV": 0.42, "neighbours_there_Å": "O 2.22, O 2.26, O 2.60", "guest_moves_Å": 3.2, "film's_largest_move_Å": 0.2}, {"top_eV": 0.61, "neighbours_at_the_top_Å": "O 2.24, O 2.48, O 2.62", "next_site_eV": 0.53, "neighbours_there_Å": "O 2.21, O 2.26, O 2.55", "guest_moves_Å": 1.6, "film's_largest_move_Å": 0.3}], "film's_bonds_changed_at_the_end": "none", "lasting_change_in_the_film_eV": 0.0}}, "cell 2": {"search": "163 pulls and 3 bands met 70 sites and 32 converged saddles, in 8,891 force calls, of which the last 4,378 gained little or nothing.", "barrier_eV": {"r²SCAN": 0.74, "r²SCAN+rVV10": 0.73, "PBEsol": 0.74, "HSE06": 0.72, "DD-PBE0": 0.68}, "r²SCAN": {"lowest_site": {"film's_bonds_changed": "none", "neighbours_Å": "O 2.07, O 2.08", "guest's_Bader_charge_e": 0.9, "cell's_moment_μB": 5.0, "guest's_Hirshfeld_moment_μB": 4.66, "highest_filled_level": {"over_the_film's_valence_edge_eV": 2.11, "share_on_the_guest": 0.86}, "film's_strain_energy_eV": 0.49, "atoms_within_3.6_Å_of_the_guest_xyz": "O -0.50 0.06 2.01; O 0.70 -0.16 -1.95; O 2.47 -1.00 -0.38; B 0.62 0.44 2.80; Si 2.27 -0.76 -1.97; Si -1.63 -1.00 2.63; O 1.66 -0.42 2.78; Si -0.13 0.12 -3.37; O -1.68 -0.03 -3.00; O -2.94 -0.81 1.74"}, "highest_top": {"distance_from_the_lowest_site_Å": 10.6, "film's_bonds_changed_since_then": "none", "neighbours_Å": "O 2.20, O 2.29", "guest's_Bader_charge_e": 0.92, "cell's_moment_μB": 5.0, "guest's_Hirshfeld_moment_μB": 4.69, "highest_filled_level": {"over_the_film's_valence_edge_eV": 2.36, "share_on_the_guest": 0.9}, "lowest_empty_level": {"over_the_film's_valence_edge_eV": 3.9, "share_on_the_guest": 0.57}, "film's_strain_energy_eV": 0.43, "atoms_within_3.6_Å_of_the_guest_xyz": "O 0.93 0.28 -1.97; O 0.00 -2.22 0.53; O -2.08 -1.24 1.63; O 0.58 -2.28 -1.74; Si 0.31 -1.06 -2.76; B 0.49 -2.95 -0.56; Si -1.05 -2.51 1.77; B 1.38 1.45 -2.62; O -2.14 1.25 -2.19; O -1.25 -0.81 -2.99; O -2.30 1.27 2.15; O 2.00 2.90 0.68"}, "hops": [{"top_eV": 0.52, "neighbours_at_the_top_Å": "O 2.41, O 2.50, O 2.52, O 2.54", "next_site_eV": 0.31, "neighbours_there_Å": "O 2.21, O 2.22", "guest_moves_Å": 2.4, "film's_largest_move_Å": 0.4}, {"top_eV": 0.72, "neighbours_at_the_top_Å": "O 2.18, O 2.34", "next_site_eV": 0.06, "neighbours_there_Å": "O 2.10, O 2.15, O 2.43", "guest_moves_Å": 4.4, "film's_largest_move_Å": 0.9, "lesser_sites_passed": 3}, {"top_eV": 0.46, "neighbours_at_the_top_Å": "O 2.14, O 2.56, O 2.56", "next_site_eV": 0.2, "neighbours_there_Å": "O 2.15, O 2.20, O 2.63", "guest_moves_Å": 2.6, "film's_largest_move_Å": 0.5, "lesser_sites_passed": 3}, {"top_eV": 0.5, "neighbours_at_the_top_Å": "O 2.28, O 2.33, O 2.46, O 2.51", "next_site_eV": 0.33, "neighbours_there_Å": "O 2.06, O 2.13", "guest_moves_Å": 4.9, "film's_largest_move_Å": 0.7, "lesser_sites_passed": 6}, {"top_eV": 0.49, "neighbours_at_the_top_Å": "O 2.14, O 2.43, O 2.45", "next_site_eV": 0.35, "neighbours_there_Å": "O 2.15, O 2.17", "guest_moves_Å": 1.9, "film's_largest_move_Å": 0.4}, {"top_eV": 0.74, "neighbours_at_the_top_Å": "O 2.20, O 2.29", "next_site_eV": 0.6, "neighbours_there_Å": "O 2.23, O 2.23, O 2.60", "guest_moves_Å": 3.6, "film's_largest_move_Å": 0.5, "lesser_sites_passed": 2}], "film's_bonds_changed_at_the_end": "none", "lasting_change_in_the_film_eV": 0.0}}}, "run_times": ["further relaxations at one charge, in r²SCAN at the searches' cutoff, in our DFT code, 2 runs (111 atoms): 199 to 226 s each on one H100.", "a stretch of the search for hops, in r²SCAN at the searches' cutoff, in our DFT code, 2 runs (111 atoms): 1,007 to 1,699 s each on one H100.", "bands that could complete a lower chain, in r²SCAN at the searches' cutoff, in our DFT code (111 atoms): 48 s on one H100.", "single points in r²SCAN, with the search for lower states, in our DFT code, 6 runs (110 to 111 atoms): 202 to 768 s each on 8 vCPUs (AMD EPYC 9755).", "single points in r²SCAN, then r²SCAN+rVV10, then PBEsol, with the search for lower states, in our DFT code, 6 runs (111 atoms): 213 to 427 s each on 8 vCPUs (AMD EPYC 9755).", "single points in HSE06, then DD-PBE0, with the search for lower states, in our DFT code, 6 runs (111 atoms): 27 to 35 s each on one H100.", "relaxations of the film with the guest taken out, in r²SCAN at the searches' cutoff, in our DFT code, 2 runs (110 atoms): 384 to 406 s each on 4 vCPUs (AMD EPYC 9755)."]}